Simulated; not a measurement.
{"formula": "HfZr2Fe2Pd2As4", "space_group": "Pm", "property": "orbital make-up of the electronic states", "method": {"name": "r²SCAN, with Löwdin's projections of the states", "program": "our DFT code", "known_error": "In our tests on 61 crystals, our DFT code and VASP agreed within 0.05 eV on a centre and 1 point on a share nine times in ten, but another choice of orbitals often changes a share by 10 to 60% of itself, and typically moves a centre by 0.1 eV, or by 0.3 for an early metal's d and 0.7 for a metal's p."}, "notes": ["Our DFT code projects the states on free atoms' orbitals, made orthogonal by Löwdin's method, and our own script averages over energy, so counts and shares are approximate.", "A shell's centre is the mean energy of the middle 80% of its filled states, over all its element's atoms, and its marks are the means around their 10% and 90% points. Its count includes its share of the bonds, so a formally empty shell has one too.", "Energies are from the Fermi level, and states are counted down to −12 eV, or −17 for Hf 5d, Zr 4d, As 4s and As 4p. A shell may have gaps between its marks, so its centre is a mean and needn't be a level. Weight in a distant band can pull a mark far out, and the centre too.", "Densities of states are of both spins, and are converged to about 5%, except beside narrow peaks and in dips. Those at the Fermi level are averaged over about 0.1 eV, so beside a steep edge they take in its tail.", "The rest of the states lies in shells that aren't named, such as most elements' outer s, or in no orbital, as between the atoms. Most metals' empty p shells aren't projected on, so their neighbours' counts and shares take in part of that weight.", "These states are calculated without spin–orbit coupling, which would split Hf 5d.", "The remaining notes are on the crystal's structure and ground state.", "r²SCAN puts the magnetic metals Cr, Fe and Co too low in energy beside many of their compounds, so one that has been made can seem unstable, most of all where that element is among its competing phases.", "r²SCAN can give a metal moments that are too large, or that the real one lacks, and can choose the wrong order."], "structure": {"cell": {"a": 6.608, "b": 3.839, "c": 7.592, "beta": 88.56}, "sites": [["Hf", "1a", 0, 0, 0], ["Zr", "1b", 0.0873, 0.5, 0.6356], ["Zr", "1b", 0.5822, 0.5, 0.4963], ["Fe", "1a", 0.9293, 0, 0.3616], ["Fe", "1b", 0.1478, 0.5, 0.2767], ["Pd", "1a", 0.3841, 0, 0.7576], ["Pd", "1b", 0.6855, 0.5, 0.8805], ["As", "1a", 0.3046, 0, 0.4181], ["As", "1a", 0.7955, 0, 0.6749], ["As", "1b", 0.2919, 0.5, 0.9694], ["As", "1b", 0.7804, 0.5, 0.194]], "relaxed_in": "r²SCAN", "starting_structure": "a calculated one from the Open Quantum Materials Database"}, "values": {"filled_shells": {"Hf 5d": {"electrons_per_atom": 3.0, "centre_eV": -3.14, "lower_mark_eV": null, "upper_mark_eV": -0.8}, "Zr 4d": {"electrons_per_atom": 3.1, "centre_eV": -2.93, "lower_mark_eV": -7.6, "upper_mark_eV": -0.7}, "Fe 3d": {"electrons_per_atom": 6.8, "centre_eV": -2.74, "lower_mark_eV": -4.8, "upper_mark_eV": -0.9}, "Pd 4d": {"electrons_per_atom": 9.2, "centre_eV": -3.66, "lower_mark_eV": -5.4, "upper_mark_eV": -1.7}, "As 4s": {"electrons_per_atom": 1.6, "centre_eV": -12.08, "lower_mark_eV": -12.8, "upper_mark_eV": -7.9}, "As 4p": {"electrons_per_atom": 3.8, "centre_eV": -4.14, "lower_mark_eV": -6.2, "upper_mark_eV": -1.4}}, "states_at_the_fermi_level_per_eV_per_atom": 0.17, "mean_states_per_eV_per_atom_in_ranges_from_the_fermi_level": {"−1.5 to 0 eV": 0.53, "−0.3 to 0 eV": 0.22, "0 to 0.3 eV": 0.35, "0 to 1.5 eV": 0.59}, "shares_at_the_fermi_level_percent": {"Zr 4d": 30, "Fe 3d": 29, "As 4p": 14, "Hf 5d": 12, "Pd 4d": 9, "As 4s": 1, "the rest": 5}, "states_at_the_fermi_level_per_eV_per_atom_of_its_element": {"Hf 5d": 0.22, "Zr 4d": 0.28, "Fe 3d": 0.27, "Pd 4d": 0.083, "As 4s": 0.004, "As 4p": 0.066}}, "ground_state": {"method": "r²SCAN", "program": "our DFT code", "energy_above_hull_meV_per_atom": 53, "magnetic_order": "ferromagnetic"}, "notes_on_the_results": {"notes": ["Part of Hf 5d lies far down, among the s bands, which pull its lower mark down to −8.3 eV, so that isn't given as a value.", "Within 1.5 eV of the Fermi level the density of states, per eV and atom and averaged over about 0.1 eV, is highest (0.79) at +1.45 eV. Within 1.5 eV of the Fermi level it is lowest (0.16) at −0.05 eV."]}, "run_times": {"this_property": ["Our DFT code, r²SCAN single point with density of states (11 atoms, 270 k-points, 1,530-point k-mesh for the density of states, spin-polarised): 2.8 min on 16 vCPUs (AMD EPYC)."]}}